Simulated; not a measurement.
{"formula": "SnGe2F6", "space_group": "C2/c", "property": "Seebeck coefficient against doping and temperature", "of": {"carriers": "holes"}, "method": {"name": "Boltzmann equation at a constant relaxation time, on r²SCAN's bands with spin–orbit coupling and without rVV10", "program": "The DFT code and BoltzTraP2 26.3.1", "known_error": "In our only tests with gaps over 1 eV in r²SCAN, on three oxides and TiCoSb, whose gaps reach 2.2 eV, it fell short of all 14 measured coefficients, typically by a third."}, "notes": ["BoltzTraP2 interpolated the bands from 265 k-points that symmetry leaves distinct, and misses further points near the edges by about 1 meV.", "Each mass is that of one parabolic band with as many holes and the same conductivity or Seebeck coefficient.", "While one sign of carrier conducts, the coefficient depends on how the relaxation time changes with energy, and not on its length. The second set of values has scattering in proportion to the density of states, which in doped crystals missed measurements by more, nearly always falling short, and sometimes had the wrong sign.", "The highest power factor is sought among the dopings of 10¹⁷ to 10²¹ per cm³ that give the coefficient the carriers' own sign, and leave the Fermi level within 0.5 eV of the gap.", "Doping only moves the Fermi level in the static crystal's bands, which is crude at 10²¹ per cm³. Phonon drag and polarons are left out, and whether the crystal can be so doped or so heated isn't calculated.", "The remaining notes are on the crystal's structure and ground state.", "The gap of a halide in r²SCAN+rVV10 is typically 25 to 35% too narrow, by our tests."], "caution": "Some of these results are doubtful; see the notes after them.", "structure": {"cell": {"a": 10.652, "b": 9.67, "c": 7.577, "beta": 132.75}, "sites": [["Sn", "4e", 0, 0.1089, 0.25], ["Ge", "8f", 0.1555, 0.3749, 0.0901], ["F", "8f", 0.1058, 0.0701, 0.7139], ["F", "8f", 0.2062, 0.4032, 0.3788], ["F", "8f", 0.2293, 0.1965, 0.183]], "relaxed_in": "r²SCAN+rVV10", "starting_structure": "a calculated one from the Alexandria database"}, "values": {"net_doping_per_cm3": [1e+18, 1e+19, 1e+20, 1e+21], "seebeck_coefficient_microvolt_per_K": {"300 K": [664, 466, 270, 93], "600 K": [732, 533, 335, 140], "900 K": [762, 563, 365, 166]}, "seebeck_coefficient_with_scattering_by_density_of_states_microvolt_per_K": {"300 K": [621, 423, 234, 78], "600 K": [704, 506, 309, 118], "900 K": [738, 540, 342, 144]}, "seebeck_coefficient_by_axis_microvolt_per_K": {"best conducting": {"300 K": [669, 471, 275, 96], "600 K": [736, 538, 340, 144], "900 K": [764, 566, 368, 168]}, "second": {"300 K": [662, 464, 268, 87], "600 K": [726, 527, 329, 133], "900 K": [757, 558, 360, 161]}, "third": {"300 K": [616, 418, 224, 64], "600 K": [697, 498, 302, 120], "900 K": [743, 544, 347, 158]}}, "conductivity_over_relaxation_time_1e18_per_ohm_m_s": {"300 K": [0.013, 0.13, 1.3, 12], "600 K": [0.012, 0.12, 1.2, 11], "900 K": [0.01, 0.1, 0.99, 9.1]}, "conductivity_over_relaxation_time_by_axis_1e18_per_ohm_m_s": {"best conducting": {"300 K": [0.027, 0.27, 2.6, 25], "600 K": [0.024, 0.24, 2.4, 23], "900 K": [0.021, 0.21, 2.1, 19]}, "second": {"300 K": [0.011, 0.11, 1.1, 9.5], "600 K": [0.0093, 0.093, 0.92, 8.3], "900 K": [0.0078, 0.078, 0.77, 6.9]}, "third": {"300 K": [0.0022, 0.022, 0.2, 1.2], "600 K": [0.0014, 0.014, 0.13, 1.0], "900 K": [0.001, 0.01, 0.1, 0.86]}}, "fermi_level_below_the_valence_band_top_eV": {"300 K": [-0.14, -0.08, -0.01, 0.08], "600 K": [-0.33, -0.21, -0.09, 0.06], "900 K": [-0.54, -0.36, -0.18, 0.03]}, "conductivity_mass_in_electron_masses": {"300 K": [2.1, 2.1, 2.2, 2.4], "600 K": [2.4, 2.4, 2.4, 2.6], "900 K": [2.8, 2.8, 2.8, 3.1]}, "seebeck_mass_in_electron_masses": {"300 K": [3.8, 3.8, 3.7, 3.3], "600 K": [3.2, 3.2, 3.1, 2.8], "900 K": [2.7, 2.7, 2.6, 2.4]}, "highest_power_factor_over_relaxation_time_1e10_W_per_m_K2_s": {"300 K": 13, "600 K": 22, "900 K": 25}, "doping_at_that_power_factor_per_cm3": {"300 K": 4e+20, "600 K": 6e+20, "900 K": 8e+20}, "seebeck_coefficient_at_that_power_factor_microvolt_per_K": {"300 K": 159, "600 K": 179, "900 K": 189}, "gap_of_these_bands_eV": 3.87}, "ground_state": {"method": "r²SCAN+rVV10", "program": "dft", "energy_above_hull_meV_per_atom": 81, "magnetic_order": "none"}, "notes_on_the_results": {"notes": ["The bands have a gap of 3.87 eV, against a gap of 3.90 eV without spin–orbit coupling.", "Within 0.3 eV of their top, the valence bands have maxima at a point near k = (0.42, 0.02, 0.08) (2 valleys). Here k is in the reciprocal axes of the conventional cell. Valleys with a barrier of under 15 meV between them count as one.", "The values without an axis are for grains of all orientations side by side. In so low a symmetry the axes are the conductivity's principal ones, which are found anew at each doping and temperature. It can conduct under 5% as well along the third as it does at best, so the coefficient there is of little use.", "The remaining notes are on the crystal's structure and ground state.", "Started from a learned potential's guess instead, DFT relaxes the crystal into another form, with space group C2/c and 17.38 Å³ per atom, which is 10 meV per atom lower, and which the energy above the hull doesn't count."]}, "run_times": {"this_property": ["r²SCAN single point (18 atoms, 32 k-points): 13 s on 4 vCPUs (AMD EPYC).", "r²SCAN single point (18 atoms, 144 k-points): 8 s on 16 vCPUs (AMD EPYC).", "r²SCAN single point with band energies (18 atoms, 32 k-points, bands at 77 k-points): 12 s on 16 vCPUs (AMD EPYC).", "r²SCAN single point with band energies, 2 runs (18 atoms, 32 k-points): 17 s (bands at 25 k-points) and 17 s (bands at 20 k-points) on 4 vCPUs (AMD EPYC).", "r²SCAN+SOC single point with band energies, 3 runs (18 atoms, 32 k-points): from 31 s (bands at 44 k-points) to 76 s (bands at 211 k-points) on 16 vCPUs, summing to 2.5 min.", "BoltzTraP2, band interpolation and Boltzmann transport (18 atoms, 10 bands, 265 irreducible k-points): 4 s on 4 vCPUs (AMD EPYC).", "BoltzTraP2, band interpolation and search for valleys (18 atoms, 10 bands, 265 irreducible k-points): 2 s on 4 vCPUs (AMD EPYC).", "Together these used 50 vCPU-minutes."]}}